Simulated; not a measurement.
{"formula": "BeBr2", "space_group": "Ibam", "property": "relaxed structure and ground state", "method": {"name": "r²SCAN", "program": "ABINIT 10.8.3", "in_general": "The crystal is relaxed with density functional theory in ABINIT, a plane-wave PAW code, using r²SCAN, a meta-GGA functional, with spin. DFT starts from a learned potential's guess (PET-MAD or PET-OMat) where that lies near the starting structure, and from the starting structure too where the guess goes far. A few collinear magnetic orders are tried wherever a moment survives, and the relaxation keeps the starting symmetry unless such an order lowers it. All this is at 0 K, for perfectly ordered crystals, without zero-point energy, spin–orbit coupling, a Hubbard U or long-range dispersion forces. ABINIT's PAW files are the JTH set, which was made with PBE."}, "values": {"volume_Å3_per_atom": 28.7, "density_g_per_cm3": 3.26, "formation_energy_eV_per_atom": -1.165, "band_gap_eV": 5.96, "least_direct_gap_eV": 6.23, "magnetic_order": "none"}, "structure": {"cell": {"a": 5.764, "b": 10.749, "c": 5.559}, "sites": [["Be", "4a", 0, 0, 0.25], ["Br", "8j", 0.2078, 0.1117, 0]], "relaxed_in": "r²SCAN", "starting_structure": "a measured one from the Crystallography Open Database", "before_relaxation": {"space_group": "Ibam", "cell": {"a": 5.569, "b": 10.405, "c": 5.543}, "sites": [["Be", "4a", 0, 0, 0.25], ["Br", "8j", 0.2142, 0.115, 0]]}}, "measured": ["Measured at an unlisted temperature: a = 5.569 Å, b = 10.405 Å and c = 5.543 Å (Zhurnal Neorganicheskoi Khimii 45, 1619, 2000; COD 1526850). The relaxed volume is 7.2% larger. In the measured cell, the relaxed fractional coordinates put every atom within 0.05 Å of its measured place."], "notes_on_the_results": {"notes": ["Relaxed BeBr₂: space group Ibam, 6 atoms in the primitive cell, 28.70 Å³ per atom, 3.26 g/cm³", "Neighbours: Be has 4 Br at 2.19 Å [BeBr₄ tetrahedron, angles 101 to 114°]. Br has 2 Be at 2.19 Å (79° apart). The shortest Be–Be distance is 2.78 Å.", "The strongest bonds, judged by their lengths, form chains, and the shortest contact between those is Br–Br at 4.10 Å.", "Formation energy: −1.165 eV per atom, from hcp Be (space group P6_3/mmc) and solid Br₂ (space group Cmce).", "Magnetism: no moments survive from a start with parallel spins.", "Band gap (r²SCAN): 5.96 eV, indirect, from a point near k = (0.54, 0, 0) to Γ. The least direct gap is 6.23 eV, at Γ. Here k is in the reciprocal axes of the conventional cell."]}, "run_times": {"this_calculation": ["ABINIT, r²SCAN single point (6 atoms, 32 k-points, spin-polarised, light settings): 1.7 min on 16 vCPUs (AMD EPYC).", "The learned potential PET-OMat, finite-difference Hessian to precondition DFT's relaxation, 2 runs (6 atoms): 8 to 9 s each on 4 vCPUs (AMD EPYC).", "ABINIT, r²SCAN relaxation, 2 runs (6 atoms, 3 steps): 4.0 min (32 k-points) and 6.0 min (128 k-points) on 16 vCPUs (AMD EPYC).", "ABINIT, r²SCAN single point with band energies (6 atoms, 72 k-points, bands at 88 k-points): 2.4 min on 16 vCPUs (AMD EPYC).", "Together these used 3.8 vCPU-hours."]}}